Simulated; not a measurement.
{"formula": "SrScSi4N7", "space_group": "P6_3mc", "property": "elastic stiffness", "method": {"name": "r²SCAN, from the stresses under strains of about 1% with the atoms relaxed, at 0 K", "program": "dft", "known_error": "In our tests of r²SCAN on semiconductors and insulators without moments, the bulk modulus was typically 6% from the measured one (167 crystals), and the shear modulus 4%, mostly too high (57)."}, "notes": ["The constants are the independent ones, in Voigt's notation, with x along a and y in the plane of a and b.", "The first three moduli are a polycrystal's, as Hill's means of Reuss's and Voigt's bounds, and they give the sound speeds and the Debye temperature. The hydrostatic bulk modulus is a single crystal's, in the limit of zero pressure. The minimum conductivity is Cahill's estimate of what vibrations alone would carry in the same solid fully disordered, at high temperature, and isn't the crystal's.", "An elastically stable crystal can still have unstable vibrations.", "The remaining notes are on the crystal's structure and ground state.", "The gap in r²SCAN is typically 20 to 30% too narrow, by our tests."], "values": {"bulk_modulus_GPa": 197, "shear_modulus_GPa": 132, "young_modulus_GPa": 324, "poisson_ratio": 0.23, "elastically_stable": true, "elastic_constants_GPa": {"C11": 377, "C12": 115, "C13": 94.9, "C33": 408, "C44": 123}, "density_g_per_cm3": 3.94, "hydrostatic_bulk_modulus_GPa": 197, "bulk_modulus_bounds_GPa": [197, 197], "shear_modulus_bounds_GPa": [132, 133], "universal_anisotropy_index": 0.04, "bulk_over_shear_modulus": 1.49, "young_moduli_along_x_y_z_GPa": [331, 331, 371], "linear_compressibilities_along_x_y_z_per_TPa": [1.71, 1.71, 1.66], "longitudinal_sound_speed_km_per_s": 9.73, "transverse_sound_speed_km_per_s": 5.79, "mean_sound_speed_km_per_s": 6.41, "debye_temperature_K": 855, "minimum_lattice_thermal_conductivity_W_per_m_K": 2.4}, "structure": {"cell": {"a": 5.898, "c": 9.603}, "sites": [["Sr", "2b", "1/3", "2/3", 0], ["Sc", "2b", "1/3", "2/3", 0.3727], ["Si", "2a", 0, 0, 0.4463], ["Si", "6c", 0.1737, 0.8263, 0.6826], ["N", "2a", 0, 0, 0.2546], ["N", "6c", 0.1572, 0.8428, 0.5051], ["N", "6c", 0.4921, 0.5079, 0.7393]], "relaxed_in": "r²SCAN", "starting_structure": "a calculated one from the Materials Cloud three-dimensional crystals database, as copied in the data set Massive Atomic Diversity"}, "ground_state": {"method": "r²SCAN", "program": "dft", "energy_above_hull_meV_per_atom": 0, "magnetic_order": "none"}, "run_times": {"this_property": ["r²SCAN relaxation in a fixed cell for the elastic constants, 4 runs (26 atoms, 75 k-points): from 13 s to 25 s (both of those: 5 steps) on 16 vCPUs (AMD EPYC), summing to 72 s."]}}